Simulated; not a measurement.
{"formula": "WO3", "space_group": "P2_1/c", "property": "point defect", "of": {"defect": "Si on W's site"}, "method": {"name": "DD-RSH-CAM supercell at one k-point, with the atoms relaxed from where r²SCAN left them after a search in PBEsol, and corrected for its size, with r²SCAN's changes of energy in a larger supercell of 160 atoms", "program": "VASP 6.6.1, with our DFT code for the band gap and the permittivities, and pydefect 0.10.1 for the correction", "known_error": "This sort of defect wasn't checked systematically, but donors' levels deeper than 0.1 eV were 0.4 eV from measured ones on average, and anion vacancies' 0.2 eV; those tests had no larger supercell and no relaxation in the hybrid. This method failed a later check on impurities of many sorts, though it would have passed without the cases in Ge. It missed 6 of 24 measured levels, and we allowed at most a fifth. With each missed one put at a band edge, it was off by 19% of the gap on average, and a guess of mid-gap by 28%. That leaves out 82 more, which it hadn't settled or hadn't been run for. Of the 17 in hosts other than Ge it missed 3, and was off by 14%, against that guess's 25%."}, "notes": ["Charges from +2 to −2 were calculated, in a supercell of 64 atoms whose images lie 10.4 Å apart. There, at one mean-value k-point, away from Γ, VASP relaxed 58 defect structures with PBEsol, and then, with r²SCAN, the best at each charge that the defect held. A relaxation stops, often at its first step in the second functional, once it is predicted to gain under 4 meV more in the first or 8 meV in the second, and that gain is counted. One that runs out of steps may have up to 50 meV left. The size correction (after Kumagai and Oba) uses a static permittivity of 10 to 60 by axis.", "VASP then relaxed the perfect cell and six of the defect's structures in DD-RSH-CAM, on the same lattice. The perfect cell's atoms moved by up to 0.13 Å, which gained 0.68 eV, and the defect's structures were given the same moves beforehand. The valence-band top is the perfect cell's highest level, moved by r²SCAN's step from its k-point to the true top. The gap of 3.98 eV is DD-RSH-CAM's by our DFT code on r²SCAN's structure, plus the 0.04 eV by which relaxing widened it at the cell's k-point. These values leave out spin–orbit coupling, which narrows the ground state's gap by 0.02 eV. DD-RSH-CAM's share of exact exchange falls from 100% at short range to 19% at long range, which is the inverse of the crystal's electronic permittivity, and is half way between at 0.4 Å. Where a band edge is made of d levels whose shell isn't full, DD-RSH-CAM's gap can be far too wide: by 1 to 3 eV in the monoxides from MnO to NiO (Liu et al., 2020, J. Phys.: Condens. Matter 32, 015502). In our tests it is 0.7 eV too wide in TiO₂, whose shell is empty, and in LiCoO₂, whose cobalt has no moment, it is 6.5 eV where HSE06 gives 4.2.", "This Si has no valence electron left to give once the defect's charge is −2, so at +2 the further holes are on the host's atoms. Only the nearest neighbours are listed, so longer bonds may be left out.", "The remaining notes are on the crystal's structure and ground state.", "The gap in r²SCAN is typically 20 to 30% too narrow, by our tests."], "caution": "Some of these results are doubtful; see the notes after them.", "values": {"host_band_gap_eV": 3.98, "stable_charges": null, "transition_levels": [{"charges": "+2/-2", "above_valence_band_eV": null, "below_conduction_band_eV": null}]}, "structure": {"cell": {"a": 5.285, "b": 5.193, "c": 7.742, "beta": 91.37}, "sites": [["W", "4e", 0.2458, 0.2351, 0.2139], ["O", "4e", 0.0395, 0.5372, 0.2827], ["O", "4e", 0.2482, 0.1849, 0.4941], ["O", "4e", 0.4687, 0.5315, 0.7173]], "relaxed_in": "r²SCAN", "starting_structure": "a calculated one from the Materials Project"}, "ground_state": {"method": "r²SCAN", "program": "our DFT code", "energy_above_hull_meV_per_atom": 0, "magnetic_order": "none"}, "notes_on_the_results": {"notes": ["The study in r²SCAN has these doubts. The closed shell at a charge of 0 came out unstable beside a stable open one, from whose structure it wasn't started. So a lower form or spin of it may have been missed, and its energy and levels aren't settled. That charge may be the lowest in mid-gap, so the energy there isn't settled. The hybrid started only from its structures, so a level beside a charge of 0 isn't settled here either.", "With r²SCAN, VASP also relaxed the states that are stable or nearly so in a larger supercell, of 160 atoms whose images lie 13.9 Å apart, and corrected them likewise. That changed their energies by −0.07 eV at +1, +0.02 eV at 0, −0.02 eV at −1 and −0.10 eV at −2. DD-RSH-CAM wasn't run in that cell, and its energies at those charges are given the same changes.", "As the Fermi level rises through the gap, the defect's charge seems to go from +2 to −2. (+2/−2) isn't settled, and came out 2.22 eV above the valence-band top and 1.76 eV below the conduction-band bottom. It takes more than one electron at once (negative U), and there the charge +1 lies 0.08 eV higher, 0 lies 0.29 eV higher and −1 lies 0.20 eV higher.", "Counting from the valence-band top, the study from r²SCAN's energies, in HSE06's gap of 3.1 eV, has (+1/−2) at 1.37 eV. That puts (+1/−2) 1.72 eV below HSE06's conduction-band bottom. Not all of that study's levels are settled.", "At a charge of −2, it has 5 O at 1.64 to 1.83 Å, where W had 5 O at 1.73 to 1.99 Å. At a charge of +2, it has 4 O at 1.58 to 1.68 Å, where W had 5 O at 1.73 to 1.99 Å (of which 2 O are now 2.49 Å away), and lies 0.8 Å off the site, and one O atom has moved 2.0 Å off its site, and two O have formed a bond of 1.39 Å.", "At a charge of 0 it can rearrange, but the best such structure that was found misses being stable by 0.29 eV where it comes nearest: it has 6 O at 1.68 to 1.93 Å, where W had 5 O at 1.73 to 1.99 Å, and lies 0.5 Å off the site, and one O atom has moved 1.1 Å off its site, and two O have formed a bond of 1.48 Å.", "The defect's own relaxation in DD-RSH-CAM gained 3.04 eV at +2, 0.19 eV at +1, 0.17 eV at 0, 1.24 eV at −1 and 0.11 eV at −2.", "The following capture's numbers are only for information, and aren't settled, since one of its two states isn't counted as stable. At a charge of −1 the defect can capture an electron from the conduction-band bottom, which frees 1.96 eV. The atoms then move, by 3.7 amu^½ Å in mass-weighted distance, and give 1.79 eV to phonons, so the emission peaks at 0.17 eV. Of that relaxation, 0.49 eV is the correction for the cell's size, mostly for the ions' polarisation beyond it. The motion and its forces are only those within the cell. By the forces that set off that motion, the phonons' mean energy is 63 meV, and so the Huang–Rhys factor is 28. That makes the band 0.79 eV wide at half its height in the cold, and 0.86 eV at 300 K. The two states' parabolas cross 0.00 eV up, which is the classical barrier to capture without light. Any error in DD-RSH-CAM's gap passes into these energies. This capture is at the level (−1/−2), 2.02 eV above the valence-band top and 1.96 eV below the conduction-band bottom. That isn't among the levels above, since the state at a charge of −1 misses being stable by 0.20 eV where it comes nearest. In that state, with one unpaired electron and 75% of the atoms' spin on one O, it has 5 O at 1.63 to 1.83 Å, where W had 5 O at 1.73 to 1.99 Å.", "No functional gave this defect settled charges or levels, so there are none to compare."]}, "run_times": {"this_property": ["Our DFT code, r²SCAN DFPT permittivity and Born charges with their ground state (16 atoms, 72 k-points, further k-points of its own for the field's response): 39 s on 16 vCPUs (Intel Xeon).", "Our DFT code, RPA@r²SCAN dielectric matrix at one q-point with its ground state (16 atoms, 4 k-points, 886 empty bands, 150 eV screening cutoff): 13 s on 16 vCPUs (AMD EPYC).", "Our DFT code, DD-RSH-CAM single point (16 atoms, 48 k-points): 74 s on 16 vCPUs (Intel Xeon).", "Our DFT code, DD-RSH-CAM's screened stand-in single point with band energies (16 atoms, 48 k-points, bands at 4 k-points): 93 s on 16 vCPUs (AMD EPYC).", "Our DFT code, r²SCAN single point (16 atoms, 48 k-points): 5 s on 4 vCPUs (AMD EPYC).", "Our DFT code, HSE06 single point with band energies (16 atoms, 48 k-points, bands at 4 k-points): 72 s on 16 vCPUs (Intel Xeon).", "Our DFT code, r²SCAN single point with band energies (16 atoms, 96 k-points, bands at 4 k-points): 7 s on 4 vCPUs (AMD EPYC).", "Our DFT code, r²SCAN DFPT Γ-point phonons, permittivity and Born charges with their ground state (16 atoms, 72 k-points, further k-points of its own for the field's response): 84 s on 16 vCPUs (Intel Xeon).", "pydefect, finite-size charge corrections, 61 runs: 1 to 7 s each on 4 vCPUs (AMD EPYC), summing to 3.1 min.", "Its runs, timed or not, include those on the perfect crystal, and the semilocal search for the defect's structures."]}}